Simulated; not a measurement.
{"formula": "LaGaF6", "space_group": "Fm-3m", "property": "band gap under pressure", "method": {"name": "r²SCAN, from cells of slightly less and more volume with the shape and atoms relaxed, at 0 K", "program": "dft", "known_error": "In our tests of r²SCAN on nine mostly stiff crystals without moments, the gap's dE/d ln V was on average 1.0 eV from the measured one and its dE/dP 7 meV per GPa, though a soft crystal's error per GPa can be many times that."}, "notes": ["The remaining notes are on the crystal's structure and ground state.", "The gap of a halide in r²SCAN is typically 25 to 35% too narrow, by our tests."], "values": {"gap_slope_with_pressure_meV_per_GPa": 113, "gap_slope_with_log_volume_eV": -9.57, "least_direct_gap_slope_with_log_volume_eV": -9.57, "hydrostatic_bulk_modulus_GPa": 84.7}, "structure": {"cell": {"a": 8.439}, "sites": [["La", "4a", 0, 0, 0], ["Ga", "4b", 0.5, 0.5, 0.5], ["F", "24e", 0.2761, 0, 0]], "relaxed_in": "r²SCAN", "starting_structure": "a calculated one from the Alexandria database"}, "ground_state": {"method": "r²SCAN", "program": "dft", "energy_above_hull_meV_per_atom": 82, "band_gap_eV": 7.38, "magnetic_order": "none"}, "notes_on_the_results": {"notes": ["With 2% less and more volume (steps of 0.02 in ln V), and the shape and atoms relaxed, the pressure changes by +1.77 and −1.62 GPa, which is a bulk modulus of 84.7 GPa.", "The r²SCAN gap changes by +191 meV when squeezed and by −192 meV when stretched, so dE/d ln V is −9.57 eV and dE/dP is 113.0 meV per GPa.", "The gap stays direct, so the least direct gap has nearly the same slope."]}, "run_times": {"this_property": ["r²SCAN relaxation in a fixed cell, 3 runs (8 atoms, 7×7×7 k-mesh): from 7 s (1 step) to 11 s (3 steps) on 4 vCPUs (AMD EPYC), summing to 28 s.", "r²SCAN single point with band energies, 3 runs (8 atoms, 4×4×4 k-mesh, bands at 22 k-points): 6 s each on 4 vCPUs (AMD EPYC), summing to 18 s.", "Together these used 3.1 vCPU-minutes."]}}